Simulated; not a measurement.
{"formula": "Cr3Fe", "space_group": "Cmmm", "property": "orbital make-up of the electronic states", "method": {"name": "r²SCAN, with Löwdin's projections of the states", "program": "our DFT code", "known_error": "In our tests on 61 crystals, our DFT code and VASP agreed within 0.05 eV on a centre and 1 point on a share nine times in ten, but another choice of orbitals often changes a share by 10 to 60% of itself, and typically moves a centre by 0.1 eV, or by 0.3 for an early metal's d and 0.7 for a metal's p."}, "notes": ["Our DFT code projects the states on free atoms' orbitals, made orthogonal by Löwdin's method, and our own script averages over energy, so counts and shares are approximate.", "A shell's centre is the mean energy of the middle 80% of its filled states, over all its element's atoms, and its marks are the means around their 10% and 90% points. Its count includes its share of the bonds, so a formally empty shell has one too.", "Energies are from the Fermi level, and states are counted down to −12 eV, or −17 for Cr 3d. A shell may have gaps between its marks, so its centre is a mean and needn't be a level. Weight in a distant band can pull a mark far out, and the centre too.", "Densities of states are of both spins, and are converged to about 5%, except beside narrow peaks and in dips. Those at the Fermi level are averaged over about 0.1 eV, so beside a steep edge they take in its tail.", "The rest of the states lies in shells that aren't named, such as most elements' outer s, or in no orbital, as between the atoms. Most metals' empty p shells aren't projected on, so their neighbours' counts and shares take in part of that weight.", "The remaining notes are on the crystal's structure and ground state.", "r²SCAN puts the magnetic metals Cr, Fe and Co too low in energy beside many of their compounds, so one that has been made can seem unstable, most of all where that element is among its competing phases.", "r²SCAN can give a metal moments that are too large, or that the real one lacks, and can choose the wrong order.", "r²SCAN's large moments on Cr made several metals' volumes over 5% too large in our tests."], "values": {"filled_shells": {"Cr 3d": {"electrons_per_atom": 5.0, "centre_eV": -2.66, "lower_mark_eV": -4.2, "upper_mark_eV": -1.4}, "Fe 3d": {"electrons_per_atom": 6.6, "centre_eV": -3.3, "lower_mark_eV": -4.8, "upper_mark_eV": -0.8}}, "states_at_the_fermi_level_per_eV_per_atom": 0.28, "mean_states_per_eV_per_atom_in_ranges_from_the_fermi_level": {"−1.5 to 0 eV": 0.55, "−0.3 to 0 eV": 0.39, "0 to 0.3 eV": 0.28, "0 to 1.5 eV": 1.49}, "shares_at_the_fermi_level_percent": {"Cr 3d": 41, "Fe 3d": 38, "the rest": 20}, "states_at_the_fermi_level_per_eV_per_atom_of_its_element": {"Cr 3d": 0.16, "Fe 3d": 0.44}}, "structure": {"cell": {"a": 2.929, "b": 4.229, "c": 8.348}, "sites": [["Cr", "2a", 0, 0, 0], ["Cr", "4l", 0, 0.5, 0.2523], ["Fe", "2d", 0, 0, 0.5]], "relaxed_in": "r²SCAN", "starting_structure": "a calculated one from the Alexandria database"}, "ground_state": {"method": "r²SCAN", "program": "our DFT code", "energy_above_hull_meV_per_atom": 175, "magnetic_order": "antiferromagnetic"}, "notes_on_the_results": {"notes": ["Within 1.5 eV of the Fermi level the density of states, per eV and atom and averaged over about 0.1 eV, is highest (2.16) at +0.95 eV. Within 1.5 eV of the Fermi level it is lowest (0.25) at +0.10 eV."]}, "run_times": {"this_property": ["Our DFT code, r²SCAN single point with density of states (8 atoms, 540 k-points, 2,816-point k-mesh for the density of states, spin-polarised): 32 s on 16 vCPUs (AMD EPYC)."]}}